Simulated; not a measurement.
{"formula": "WO3", "space_group": "Pbcm", "property": "Seebeck coefficient against doping and temperature", "of": {"carriers": "holes"}, "method": {"name": "Boltzmann equation at a constant relaxation time, on HSE06's bands with spin–orbit coupling, as our own script fitted them to its levels and r²SCAN's", "program": "The DFT code and BoltzTraP2 26.3.1"}, "notes": ["BoltzTraP2 interpolated the bands from 552 k-points that symmetry leaves distinct, and misses further points near the edges by about 1 meV.", "Each mass is that of one parabolic band with as many holes and the same conductivity or Seebeck coefficient.", "The values without an axis are for grains of all orientations side by side.", "While one sign of carrier conducts, the coefficient depends on how the relaxation time changes with energy, and not on its length. The second set of values has scattering in proportion to the density of states, which in doped crystals missed measurements by more, nearly always falling short, and sometimes had the wrong sign.", "Doping only moves the Fermi level in the static crystal's bands, which is crude at 10²¹ per cm³. Phonon drag and polarons are left out, and whether the crystal can be so doped or so heated isn't calculated.", "The remaining notes are on the crystal's structure and ground state.", "A real form can lie above another if it is made at high pressure or temperature. DFT can also misrank two forms, as r²SCAN puts rutile above anatase, and hcp Co above bcc.", "The gap in r²SCAN is typically 20 to 30% too narrow, by our tests."], "caution": "Some of these results are doubtful; see the notes after them.", "values": {"net_doping_per_cm3": [1e+18, 1e+19, 1e+20, 1e+21], "seebeck_coefficient_microvolt_per_K": {"300 K": [700, 502, 306, 125], "600 K": [776, 578, 380, 186], "900 K": [819, 621, 423, 227]}, "seebeck_coefficient_with_scattering_by_density_of_states_microvolt_per_K": {"300 K": [655, 457, 265, 110], "600 K": [747, 549, 352, 164], "900 K": [790, 592, 394, 200]}, "seebeck_coefficient_by_axis_microvolt_per_K": {"a": {"300 K": [806, 608, 403, 165], "600 K": [824, 626, 426, 219], "900 K": [855, 657, 458, 257]}, "b": {"300 K": [674, 476, 279, 104], "600 K": [755, 557, 360, 172], "900 K": [806, 608, 410, 218]}, "c": {"300 K": [704, 506, 310, 127], "600 K": [775, 576, 378, 183], "900 K": [811, 612, 414, 217]}}, "conductivity_over_relaxation_time_1e18_per_ohm_m_s": {"300 K": [0.018, 0.18, 1.8, 17], "600 K": [0.017, 0.17, 1.7, 17], "900 K": [0.017, 0.17, 1.7, 16]}, "conductivity_over_relaxation_time_by_axis_1e18_per_ohm_m_s": {"a": {"300 K": [0.0054, 0.054, 0.59, 9.4], "600 K": [0.0093, 0.094, 0.95, 11], "900 K": [0.011, 0.11, 1.1, 12]}, "b": {"300 K": [0.026, 0.26, 2.5, 20], "600 K": [0.021, 0.2, 2.0, 19], "900 K": [0.018, 0.18, 1.8, 17]}, "c": {"300 K": [0.022, 0.22, 2.2, 22], "600 K": [0.021, 0.21, 2.1, 21], "900 K": [0.02, 0.2, 2.0, 20]}}, "fermi_level_below_the_valence_band_top_eV": {"300 K": [-0.15, -0.09, -0.02, 0.06], "600 K": [-0.34, -0.22, -0.1, 0.04], "900 K": [-0.56, -0.38, -0.2, 0.0]}, "conductivity_mass_in_electron_masses": {"300 K": [1.6, 1.6, 1.6, 1.6], "600 K": [1.6, 1.6, 1.6, 1.7], "900 K": [1.7, 1.7, 1.7, 1.7]}, "seebeck_mass_in_electron_masses": {"300 K": [4.9, 4.9, 4.9, 4.7], "600 K": [4.5, 4.5, 4.4, 4.3], "900 K": [4.1, 4.1, 4.1, 4.0]}, "highest_power_factor_over_relaxation_time_1e10_W_per_m_K2_s": {"300 K": 28, "600 K": 59, "900 K": 85}, "doping_at_that_power_factor_per_cm3": {"300 K": 7e+20, "600 K": 1e+21, "900 K": 1e+21}, "seebeck_coefficient_at_that_power_factor_microvolt_per_K": {"300 K": 150, "600 K": 186, "900 K": 227}, "gap_of_these_bands_eV": 2.72}, "structure": {"cell": {"a": 3.874, "b": 7.728, "c": 7.461}, "sites": [["W", "4d", 0.0495, 0.2182, 0.25], ["O", "4c", 0.9957, 0.25, 0], ["O", "4d", 0.005, 0.9905, 0.25], ["O", "4d", 0.4958, 0.7374, 0.25]], "relaxed_in": "r²SCAN", "starting_structure": "a calculated one from the Materials Project"}, "ground_state": {"method": "r²SCAN", "program": "dft", "energy_above_hull_meV_per_atom": 7, "magnetic_order": "none"}, "notes_on_the_results": {"notes": ["The bands are r²SCAN's, corrected by a fit to HSE06's own levels at 39 k-points. Near the edges the fit misses a point that is left out of it by about 1 meV, on average.", "The bands have a gap of 2.72 eV, against a gap of 1.83 eV in r²SCAN with spin–orbit coupling.", "Within 0.3 eV of their top, the valence bands have maxima at the zone-boundary point k = (0.5, 0, 0) (one valley), at the zone-boundary point k = (0.5, 0, 0) (one valley, shared by 2 bands, 0.04 eV lower) and at the zone-boundary point k = (0.5, 0, 0) (one valley, shared by 2 bands, 0.24 eV lower). Here k is in the reciprocal axes of the conventional cell. Valleys with a barrier of under 15 meV between them count as one.", "The highest power factor is sought among the dopings of 10¹⁷ to 10²¹ per cm³ that give the coefficient the carriers' own sign, and leave the Fermi level within 0.5 eV of the gap. At 600 and 900 K it is still rising at one of those limits.", "The remaining notes are on the crystal's structure and ground state.", "The crystal's relaxation began in space group P2_1/c with 16 atoms in the primitive cell, and ended within 0.03 Å of the higher symmetry of space group Pbcm.", "The crystal lies 7 meV per atom above another structure of this formula, a measured one (COD 2106293) in space group P-1."], "on_the_method": {"known_error": "In our only tests with gaps over 1 eV in r²SCAN, on three oxides and TiCoSb, whose gaps reach 2.2 eV, it fell short of all 14 measured coefficients, typically by a third."}}, "run_times": {"this_property": ["r²SCAN+SOC single point with band energies, 10 runs (16 atoms, 54 k-points): from 10 s (bands at 9 k-points) to 35 s (bands at 86 k-points) on 16 vCPUs (AMD EPYC), summing to 3.8 min.", "Gaussian-process model of a hybrid's correction to the bands, 3 runs: 3 s each on 4 vCPUs (AMD EPYC), summing to 9 s.", "HSE06+SOC single point with band energies, 2 runs (16 atoms, 20 k-points, light settings): 1.8 min (bands at 12 k-points) and 3.1 min (bands at 18 k-points) on 16 vCPUs (AMD EPYC).", "BoltzTraP2, band interpolation and Boltzmann transport (16 atoms, 15 bands, 552 irreducible k-points): 6 s on 4 vCPUs (AMD EPYC).", "BoltzTraP2, band interpolation and search for valleys (16 atoms, 15 bands, 552 irreducible k-points): 5 s on 4 vCPUs (AMD EPYC).", "Together these used 2.4 vCPU-hours."]}}